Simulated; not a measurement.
{"formula": "LiBH4", "space_group": "Pnma", "property": "relaxed structure and ground state", "method": {"name": "vdW-DF-cx", "program": "VASP 6.6.1", "in_general": "The crystal is relaxed with density functional theory in VASP, a plane-wave PAW code, using vdW-DF-cx, a nonlocal van der Waals functional, with spin. DFT starts from a learned potential's guess (PET-MAD or PET-OMat) where that lies near the starting structure, and from the starting structure too where the guess goes far. A few collinear magnetic orders are tried wherever a moment survives, and the relaxation keeps the starting symmetry unless such an order lowers it. All this is at 0 K, for perfectly ordered crystals, without zero-point energy, spin–orbit coupling or a Hubbard U. VASP gives the energies, forces and stresses, and our own optimiser moves the atoms and the cell, with the stress corrected for the finite cutoff."}, "values": {"volume_Å3_per_atom": 8.63, "density_g_per_cm3": 0.7, "formation_energy_eV_per_atom": -0.323, "band_gap_eV": 6.98, "least_direct_gap_eV": 7.02, "magnetic_order": "none"}, "structure": {"cell": {"a": 7.167, "b": 4.375, "c": 6.606}, "sites": [["Li", "4c", 0.1565, 0.25, 0.1119], ["B", "4c", 0.3077, 0.25, 0.4268], ["H", "4c", 0.4028, 0.25, 0.2707], ["H", "4c", 0.4087, 0.25, 0.5776], ["H", "8d", 0.2056, 0.0241, 0.4251]], "relaxed_in": "vdW-DF-cx", "starting_structure": "a calculated one from the Materials Project", "before_relaxation": {"space_group": "Pnma", "cell": {"a": 6.951, "b": 4.338, "c": 6.62}, "sites": [["Li", "4c", 0.1598, 0.25, 0.1091], ["B", "4c", 0.3035, 0.25, 0.4283], ["H", "4c", 0.3998, 0.25, 0.2741], ["H", "4c", 0.4082, 0.25, 0.5756], ["H", "8d", 0.199, 0.0253, 0.4274]]}}, "notes_on_the_results": {"notes": ["Relaxed LiBH₄: space group Pnma, 24 atoms in the primitive cell, 8.63 Å³ per atom, 0.70 g/cm³", "Neighbours: Li has 9 H at 1.98 to 2.32 Å. B has 4 H (3 at 1.23 and 1 at 1.24 Å). H1 has 1 B at 1.24 Å and 2 Li at 1.98 and 2.05 Å. H2 has 1 B at 1.23 Å and 3 Li (1 at 2.17 and 2 at 2.25 Å). H3 has 1 B at 1.23 Å and 2 Li at 1.98 and 2.32 Å. The shortest Li–B distance is 2.35 Å and Li–Li 3.46 Å.", "Formation energy: −0.323 eV per atom, from bcc Li (space group Im-3m), α-rhombohedral B (space group R-3m) and H₂ molecules.", "Magnetism: no moments survive from a start with parallel spins.", "Band gap (vdW-DF-cx): 6.98 eV, indirect, from Γ to a point near k = (0, 0, 0.25). At their nearest, the two edges' k-points lie 0.23 Å⁻¹ apart. The least direct gap is 7.02 eV, at a point near k = (0, 0, 0.08). Here k is in the reciprocal axes of the conventional cell."]}, "run_times": {"this_calculation": ["VASP, vdW-DF-cx single point, 2 runs (24 atoms): 33 s (90 k-points) and 60 s (24 k-points, spin-polarised, light settings) on 32 vCPUs (AMD EPYC).", "The learned potential PET-OMat, finite-difference Hessian to precondition DFT's relaxation (24 atoms): 10 s on 4 vCPUs (Intel Xeon).", "VASP, vdW-DF-cx relaxation (24 atoms, 24 k-points, 3 steps): 52 s on 32 vCPUs (AMD EPYC).", "VASP, vdW-DF-cx single point with band energies (24 atoms, 48 k-points, bands at 99 k-points): 65 s on 32 vCPUs (AMD EPYC).", "Together these used 1.9 vCPU-hours."]}}